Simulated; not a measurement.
{"formula": "Cs3NbF7", "space_group": "Cm", "property": "magnetic ordering temperature, exchange couplings and magnons", "method": {"name": "r²SCAN fit to collinear orders' energies, with a classical Monte Carlo", "program": "The DFT code and UppASD 6.0.2", "known_error": "On insulators in our tests, it came within a quarter of the measured ordering temperature for 8 of 17, and was mostly too high."}, "notes": ["These values belong to the calculated collinear order, which may well not be the real one, and another order would have others.", "The couplings are from the energies of collinear orders, with the relaxed crystal held. 10 runs were made, in cells of up to 22 atoms. The k-meshes have 40 to 48 points.", "The remaining notes are on the crystal's structure and ground state.", "r²SCAN can choose the wrong magnetic order, or give one to a crystal that really has none."], "caution": "The crystal's structure or ground state is in some doubt; see the notes after the results.", "structure": {"cell": {"a": 9.135, "b": 8.948, "c": 7.25, "beta": 123.81}, "sites": [["Cs", "2a", 0, 0, 0], ["Cs", "4b", 0.0054, 0.2615, 0.4962], ["Nb", "2a", 0.4594, 0, 0.9631], ["F", "2a", 0.186, 0, 0.7612], ["F", "2a", 0.3703, 0, 0.1662], ["F", "2a", 0.618, 0, 0.8471], ["F", "4b", 0.1341, 0.3489, 0.1885], ["F", "4b", 0.3879, 0.201, 0.7953]], "relaxed_in": "r²SCAN", "starting_structure": "a calculated one from the Alexandria database"}, "values": {"curie_temperature_K": null}, "ground_state": {"method": "r²SCAN", "program": "dft", "energy_above_hull_meV_per_atom": 27, "magnetic_order": "ferromagnetic", "kind_of_order_is_decided_in_this_method": false}, "notes_on_the_results": {"notes": ["They are fitted to E = −Σ J e·e over pairs of unit vectors, so a positive J favours parallel spins. There are 5 couplings, out to 8.9 Å, which take in those of longer bonds. They have as many terms as there are energies, so nothing tests the fit. The spins are Nb 1.0 μB, by the orders' net moments.", "No coupling reaches 0.01 meV, so its spins are as good as free, and there are no values.", "The remaining notes are on the crystal's structure and ground state.", "The magnetic order is undecided, since the lowest states are too close to rank with confidence.", "Without a U, the gap in r²SCAN of a compound with moments on an open d shell can be several times too narrow."]}, "run_times": {"this_property": ["r²SCAN single point, 10 runs (22 atoms, spin-polarised): from 11 s (40 k-points) to 29 s (48 k-points) on 16 vCPUs, summing to 3.2 min."]}}